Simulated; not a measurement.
{"formula": "Ti2PdN", "space_group": "P6_3/mmc", "property": "plasma frequency and Fermi velocity", "method": {"name": "r²SCAN", "program": "The DFT code and BoltzTraP2 26.3.1", "known_error": "In our tests on 28 metals, its plasma frequencies missed the measured ones by 13% in the median and were mostly too high, most of all in the magnets Fe and FeSn, at 1.7 and 2.6 times the measured."}, "notes": ["BoltzTraP2 interpolated the bands from 2728 irreducible k-points. The sums over the Fermi surface are at 300 K, without spin–orbit coupling. The plasma frequency is Drude's, unscreened. All electrons are taken to have one mean free path λ, which isn't calculated. Correlations that make electrons heavier are left out."], "values": {"plasma_frequency_eV": 3.98, "rms_fermi_velocity_1e5_m_per_s": 3.08, "resistivity_times_mean_free_path_1e-16_ohm_m2": 10.7, "lowest_plasma_frequency_eV": 3.63, "highest_plasma_frequency_eV": 4.15, "resistivity_times_mean_free_path_along_best_axis_1e-16_ohm_m2": 9.71, "resistivity_times_mean_free_path_along_worst_axis_1e-16_ohm_m2": 13.4}, "structure": {"cell": {"a": 2.965, "c": 13.308}, "sites": [["Ti", "4f", "1/3", "2/3", 0.5883], ["Pd", "2c", "1/3", "2/3", 0.25], ["N", "2a", 0, 0, 0]], "relaxed_in": "r²SCAN", "starting_structure": "a calculated one, made by putting other elements into a structure from the Materials Project or the Crystallography Open Database and relaxing it with the learned potential PET-OMat"}, "ground_state": {"method": "r²SCAN", "program": "dft", "energy_above_hull_meV_per_atom": 53, "magnetic_order": "none"}, "notes_on_the_results": {"notes": ["The plasma frequency is 4.15 eV in the ab plane and 3.63 along c, with a root mean square of 3.98. On their own k-mesh, these sums have 0.81 states per eV and atom at the Fermi level.", "The resistivity times λ is 9.71 × 10⁻¹⁶ Ω m² in the ab plane and 13.4 along c, with a harmonic mean of 10.7.", "The remaining notes are on the crystal's structure and ground state.", "Another structure of this formula, one from Alexandria in space group Cmcm, lies 31 meV per atom below the crystal."]}, "run_times": {"this_property": ["r²SCAN single point with band energies, 2 runs (8 atoms, 507 k-points): 30 s (bands at 90 k-points) and 31 s (bands at 156 k-points) on 4 vCPUs (Intel Xeon).", "r²SCAN single point with band energies, 8 runs (8 atoms, 507 k-points): from 6 s (bands at 320 k-points) to 25 s (bands at 1,364 k-points) on 16 vCPUs, summing to 2.0 min.", "BoltzTraP2, band interpolation and Boltzmann transport, 5 runs (8 atoms, 6 bands): from 4 s (90 irreducible k-points) to 63 s (2,728 irreducible k-points) on 4 vCPUs (Intel Xeon), summing to 87 s.", "Together these used 43 vCPU-minutes."]}}